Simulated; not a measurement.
{"formula": "NiTiO3", "space_group": "R-3", "property": "relaxed structure and ground state", "method": {"name": "r²SCAN", "program": "VASP 6.6.1", "in_general": "The crystal is relaxed with density functional theory in VASP, a plane-wave PAW code, using r²SCAN, a meta-GGA functional, with spin. DFT starts from a learned potential's guess (PET-MAD or PET-OMat) where that lies near the starting structure, and from the starting structure too where the guess goes far. A few collinear magnetic orders are tried wherever a moment survives, and the relaxation keeps the starting symmetry unless such an order lowers it. All this is at 0 K, for perfectly ordered crystals, without zero-point energy, spin–orbit coupling, a Hubbard U or long-range dispersion forces. VASP gives the energies, forces and stresses, and our own optimiser moves the atoms and the cell, with the stress corrected for the finite cutoff."}, "values": {"volume_Å3_per_atom": 10.01, "density_g_per_cm3": 5.13, "formation_energy_eV_per_atom": -2.492, "cohesive_energy_eV_per_atom": 6.03, "band_gap_eV": 2.37, "least_direct_gap_eV": 2.39, "magnetic_order": "antiferromagnetic", "net_spin_moment_μB_per_formula_unit": 0.0, "largest_atomic_spin_moment_μB": 1.63}, "structure": {"cell": {"a": 5.022, "c": 13.74}, "sites": [["Ni", "6c", 0, 0, 0.1508], ["Ti", "6c", 0, 0, 0.357], ["O", "18f", 0.014, 0.6996, 0.2528]], "relaxed_in": "r²SCAN", "starting_structure": "a measured one from the Crystallography Open Database", "before_relaxation": {"space_group": "R-3", "cell": {"a": 5.032, "c": 13.792}, "sites": [["Ni", "6c", 0, 0, 0.1494], ["Ti", "6c", 0, 0, 0.3555], ["O", "18f", 0.0178, 0.7027, 0.2545]]}}, "measured": ["Measured at an unlisted temperature: a = 5.032 Å and c = 13.792 Å (Liferovich and Mitchell, Physics and Chemistry of Minerals, 2005; COD 9007389). The relaxed volume is 0.8% smaller. In the measured cell, the relaxed fractional coordinates put every atom within 0.03 Å of its measured place."], "notes_on_the_results": {"notes": ["Relaxed NiTiO₃: space group R-3, 10 atoms in the primitive cell, 10.01 Å³ per atom, 5.13 g/cm³", "Neighbours: Ni has 6 O (3 at 2.04 and 3 at 2.09 Å) [NiO₆ octahedron, angles 80 to 99°]. Ti has 6 O (3 at 1.86 and 3 at 2.11 Å) [TiO₆ octahedron, uneven bonds, angles 79 to 104°]. O has 2 Ti at 1.86 and 2.11 Å and 2 Ni at 2.04 and 2.09 Å. The shortest Ni–Ti distance is 2.83 Å, Ni–Ni 2.93 Å and Ti–Ti 2.97 Å.", "Formation energy: −2.492 eV per atom, from ferromagnetic fcc Ni (space group Fm-3m), ω-Ti (space group P6/mmm, lower in r²SCAN than its usual form) and O₂ molecules.", "Cohesive energy: 6.03 eV per atom, from free atoms. The elements' own are Ni 4.63, Ti 4.67, O 2.81. These all leave out spin–orbit coupling, which usually lowers a free atom's energy more than a bound one's, and so would probably lower the crystal's cohesive energy by up to about 0.03 eV per atom.", "Magnetism: antiferromagnetic, with no net moment. Spins are opposed in all of the Ni–Ni pairs at 2.93 Å and in all at 4.14 Å. The spins form alternating (012) layers, 1.5 to 2.2 Å apart. The moments within atomic spheres, whose radii are about 0.4 of each atom's shortest bond and so grow with it, are Ni ±1.63 μB.", "No state is clearly lower than this one, of those found from nine collinear starts. On the structure relaxed from parallel spins, rougher runs with fewer k-points give the states these energies in meV per Ni, by the share of Ni–Ni pairs that are opposed: none at 2.93 Å and all at 4.14 Å, −5.1; all at 2.93 Å and none at 4.14 Å, −2.8; this order (all at 2.93 Å and all at 4.14 Å), −2.6; 1/3 at 2.93 Å and none at 4.14 Å, −1.9; parallel, 0. With each relaxed and with the full k-points, this state lies 2.6 meV per Ni below parallel spins. The list leaves out further states, from −1.6 up.", "Band gap (r²SCAN): 2.37 eV, indirect, from a point near k = (0.13, 0.38, 0.63) to the zone-boundary point k = (0, 0.5, 1). At their nearest, the two edges' k-points lie 0.25 Å⁻¹ apart. The least direct gap is 2.39 eV, at the zone-boundary point k = (0, 0.5, 1). Here k is in the reciprocal axes of the conventional cell."]}, "run_times": {"this_calculation": ["VASP, r²SCAN single point, 7 runs (light settings): from 49 s (10 atoms, 50 k-points) to 5.3 min (20 atoms, 25 k-points, spin-polarised) on 4 vCPUs (AMD EPYC), summing to 18 min.", "VASP, r²SCAN single point, 7 runs (spin-polarised): from 3.4 min (10 atoms, 6×6×6 k-mesh) to 6.4 min (20 atoms, 108 k-points) on 16 vCPUs, summing to 34 min.", "The learned potential PET-OMat, finite-difference Hessian to precondition DFT's relaxation, 2 runs (10 atoms): 9 to 12 s each on 4 vCPUs.", "VASP, r²SCAN relaxation, 2 runs (10 atoms, spin-polarised, 2 steps): 3.0 min (4×4×4 k-mesh) and 5.2 min (6×6×6 k-mesh) on 16 vCPUs (AMD EPYC).", "VASP, r²SCAN single point with band energies (10 atoms, 6×6×6 k-mesh, bands at 114 k-points, spin-polarised): 6.0 min on 16 vCPUs (AMD EPYC).", "Together these used 14 vCPU-hours."]}}